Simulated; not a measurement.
{"formula": "P4O6S", "space_group": "P2_1/c", "property": "Bader charges", "method": {"name": "r²SCAN+rVV10, with Bader's analysis of the density", "program": "our DFT code", "known_error": "In our tests on over 100 crystals, our DFT code's and VASP's mean charges of an element differed by 0.01 e in the median, and by about 0.3 e at most, in perchlorates, where our DFT code's match a calculation with all the electrons."}, "notes": ["Sites are numbered by element in the order of the structure's list, and are given only where an element's atoms differ by 0.05 e or more.", "A Bader charge is not an oxidation state: in a salt it's usually smaller, and in an alloy it also counts how the atoms share the space.", "Our own script averages the atoms' charges, and gives any maximum of the density on a bond between two like atoms of a non-metal or metalloid to those atoms.", "The remaining notes are on the crystal's structure and ground state.", "In a crystal of molecules, the gap in r²SCAN+rVV10 was typically 35 to 45% narrower than by G₀W₀ in our tests."], "values": {"mean_charges_e": {"P": 2.61, "O": -1.57, "S": -1.02}, "charges_of_unlike_sites_e": {"P1": 3.41, "P2": 2.33, "P3": 2.35, "P4": 2.34}, "mean_basin_volumes_Å3": {"P": 11.7, "O": 15.5, "S": 32.7}}, "structure": {"cell": {"a": 8.159, "b": 9.072, "c": 9.447, "beta": 89.97}, "sites": [["P", "4e", 0.0276, 0.0427, 0.2705], ["P", "4e", 0.2991, 0.6113, 0.9016], ["P", "4e", 0.3134, 0.2111, 0.3515], ["P", "4e", 0.3264, 0.0053, 0.1094], ["O", "4e", 0.0981, 0.5832, 0.8718], ["O", "4e", 0.1105, 0.1894, 0.3304], ["O", "4e", 0.122, 0.0152, 0.1249], ["O", "4e", 0.3511, 0.0597, 0.4405], ["O", "4e", 0.3633, 0.614, 0.7361], ["O", "4e", 0.3732, 0.1605, 0.192], ["S", "4e", 0.2039, 0.5514, 0.2444]], "relaxed_in": "r²SCAN+rVV10", "starting_structure": "a calculated one from the Materials Project"}, "ground_state": {"method": "r²SCAN+rVV10", "program": "our DFT code", "energy_above_hull_meV_per_atom": 128, "magnetic_order": "none"}, "run_times": {"this_property": ["Our DFT code, r²SCAN+rVV10 single point with Bader charges (44 atoms, 54 k-points): 25 s on 16 vCPUs (AMD EPYC)."]}}